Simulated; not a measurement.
{"formula": "La2RuAgIn", "space_group": "P2_1/m", "property": "Mössbauer parameters", "of": {"nucleus": "99Ru"}, "method": {"name": "r²SCAN", "program": "dft", "known_error": "In our tests its isomer shifts missed 11 measured ones by 0.06 mm/s on average, of a range of 1.9."}, "notes": ["The parameters are for atoms at rest. Velocities are for the γ ray of 89.4 keV. The coupling is eQVzz, for the excited level's tabulated quadrupole moment Q of +231 mb (Stone, IAEA, INDC(NDS)-0833, 2021).", "The isomer shift is against Ru metal, from the density at the nucleus by a straight line that is fitted to the measured shifts of 11 sites. Four of those are complex ions, which we calculated in salts of our own choice. We haven't compared this nucleus's calculated couplings with measured ones.", "Spin–orbit coupling is left out, which can move the gradients at and beside In. In our tests it moved some heavy elements' by next to nothing, and Bi's in Bi₂Se₃ by over half."], "values": {"sites": {"Ru": {"isomer_shift_mm_per_s": 0.0, "quadrupole_coupling_mm_per_s": -1.25, "Vzz_1e21_V_per_m2": -16.1, "asymmetry": 0.15, "Vzz_axis": "towards a neighbouring In"}}}, "structure": {"cell": {"a": 7.954, "b": 4.176, "c": 8.378, "beta": 109.69}, "sites": [["La", "2e", 0.0345, 0.25, 0.2384], ["La", "2e", 0.6523, 0.25, 0.382], ["Ru", "2e", 0.1127, 0.25, 0.6301], ["Ag", "2e", 0.6702, 0.25, 0.8082], ["In", "2e", 0.3397, 0.25, 0.9555]], "relaxed_in": "r²SCAN", "starting_structure": "a calculated one from the Alexandria database"}, "ground_state": {"method": "r²SCAN", "program": "dft", "energy_above_hull_meV_per_atom": 44, "magnetic_order": "none"}, "notes_on_the_results": {"notes": ["By Löwdin's projections, Ru's d orbitals hold 7.52 electrons, and dxy + dx²−y² − (dxz + dyz)/2 − dz² is +0.12, with z along the axis of Vzz. These counts move charge from anions to cations, so they compare only between sites with like neighbours, and to about 0.03 electron. A positive imbalance makes Vzz more positive, but uneven p orbitals, which aren't counted, often outweigh it."]}, "run_times": {"this_property": ["r²SCAN single point with electric field gradients, 2 runs (10 atoms): 26 s (704 k-points) and 54 s (1,536 k-points) on 16 vCPUs (AMD EPYC).", "r²SCAN single point (10 atoms, 360 k-points): 24 s on 16 vCPUs (AMD EPYC).", "Together these used 28 vCPU-minutes."]}}